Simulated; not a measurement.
{"formula": "BiMnO(AsO4)", "space_group": "P-1", "property": "lattice thermal conductivity", "of": {"temperature_K": 600}, "method": {"name": "the phonons' Boltzmann equation with three-phonon, four-phonon and isotope scattering but none by spins, and wave-like tunnelling between branches, on forces from r²SCAN+U", "program": "The DFT code, phono3py 4.13 and FourPhonon 1.3, with our own scripts for the force constants", "known_error": "In our test of r²SCAN near 300 K on 7 crystals with such strongly damped phonons, it was typically a factor of 1.4 from the measured value, and mostly too low. None of those was a metal or a magnet, or held hydrogen."}, "notes": ["The crystal is taken as perfectly ordered, and any mixing of its elements on one kind of site, as in a solid solution, would usually lower the conductivity, and greatly if their masses differ widely.", "The conductivity is a mean over directions, for the perfect lattice as it is at 0 K, whether or not that survives to this temperature.", "The force constants were fitted to the forces in 70 randomly displaced supercells, with Born charges found by perturbation theory with PBEsol+U, on the crystal as relaxed in that, with a U of 3.9 eV on Mn.", "The forces are those of the antiferromagnetic state that was calculated, at 0 K. Heat that the spins carry is left out, and so is their scattering of phonons. That scattering would lower the lattice's part, above all where the spins are disordered. In our test at 300 K, MnF₂, MnO and MnTe, and NiO and Fe₂O₃ with a U, came out at 0.7 to 1.4 times their measured conductivities, but Cr₂O₃ at 3.4 times.", "The strongest bonds set the cubic forces' share, which says little of a loosely held atom.", "The carriers' medians are weighted by the heat that each mode carries, and that of the free path needn't be the product of the other two. These medians follow whichever modes still carry the heat, so more scattering can raise them.", "Branches are counted from the lowest at each wavevector.", "The phonons' mesh has 441 wavevectors, and a listed mode's share of the heat is that of all its equivalent wavevectors together. The modes nearest Γ also stand for the longer waves that the mesh misses, so their shares, and those of the lowest frequencies, depend on the mesh.", "Tunnelling between branches is in the conductivity, and is left out of the shares of the heat and of the medians.", "The grains' walls are taken to scatter every phonon. The values by axis within one grain have the bulk crystal's tunnelling.", "The heat capacity and the diffusivity too are the vibrations' alone.", "Wavevectors q are in the reciprocal axes of the conventional cell.", "The vibrations are calculated without spin–orbit coupling, which can shift them with such heavy atoms.", "The remaining notes are on the crystal's structure and ground state.", "In our tests on oxides of divalent Mn or Ni, the gap in r²SCAN with a U was mostly too narrow, by up to 1.8 eV.", "With spin–orbit coupling a gap in r²SCAN+U is usually too narrow, so it needn't be nearer the real one than the gap without.", "r²SCAN+U can choose the wrong magnetic order, or give one to a crystal that really has none."], "caution": "Some of these results are doubtful; see the notes after them.", "structure": {"cell": {"a": 5.383, "b": 6.922, "c": 6.917, "alpha": 109.42, "beta": 96.45, "gamma": 109.05}, "sites": [["Bi", "2i", 0.0881, 0.027, 0.2565], ["Mn", "2i", 0.3269, 0.7159, 0.8669], ["As", "2i", 0.3489, 0.6193, 0.3224], ["O", "2i", 0.0967, 0.3752, 0.2828], ["O", "2i", 0.2218, 0.7245, 0.1637], ["O", "2i", 0.2637, 0.0469, 0.003], ["O", "2i", 0.3679, 0.407, 0.7397], ["O", "2i", 0.429, 0.7917, 0.5819]], "relaxed_in": "r²SCAN+U (U = 1.7 eV on Mn)", "starting_structure": "a calculated one from the Materials Project"}, "values": {"conductivity_W_per_m_K": 1.7, "conductivity_by_axis_W_per_m_K": {"a": 1.7, "b": 1.7, "c": 1.5}, "principal_conductivities_W_per_m_K": [1.3, 1.7, 1.9], "isotopically_pure_conductivity_W_per_m_K": 1.7, "conductivity_in_100_nm_grains_W_per_m_K": 1.4, "conductivity_by_axis_within_one_100_nm_grain_W_per_m_K": {"a": 1.4, "b": 1.5, "c": 1.4}, "frequency_below_which_heat_is_carried_in_100_nm_grains_cm-1": {"50%": 45, "90%": 225}, "percent_of_heat_by_the_lowest_three_branches_in_100_nm_grains": 73, "lattice_thermal_diffusivity_mm2_per_s": 0.6, "isochoric_heat_capacity_MJ_per_m3_K": 2.75, "heat_carriers": {"median_free_path_nm": 14, "median_speed_km_per_s": 2.2, "median_lifetime_ps": 6.0, "percent_of_heat_capacity_that_carries_half_the_heat": 0.58}, "frequency_below_which_heat_is_carried_cm-1": {"50%": 38, "90%": 177}, "percent_of_heat_by_frequency_cm-1": {"0 to 50": 64, "50 to 100": 19, "100 to 150": 5, "150 to 200": 3, "200 to 250": 2, "250 to 300": 0, "300 to 350": 1, "350 to 400": 0, "400 to 450": 1, "over 450": 4}, "percent_of_heat_by_branch": {"1": 28, "2": 30, "3": 21, "4": 2, "5": 2, "6": 1, "7 to 48": 17}, "modes_that_carry_the_most_heat": [{"branch": 2, "at": "q = (1/9, 0, 0)", "equivalent_wavevectors": 2, "frequency_cm-1": 19, "speed_km_per_s": 2.5, "lifetime_ps": 48, "percent_of_heat": 3.6}, {"branch": 3, "at": "q = (0, 1/7, 0)", "equivalent_wavevectors": 2, "frequency_cm-1": 35, "speed_km_per_s": 4.1, "lifetime_ps": 14, "percent_of_heat": 2.8}, {"branch": 2, "at": "q = (1/9, −1/7, 0)", "equivalent_wavevectors": 2, "frequency_cm-1": 21, "speed_km_per_s": 2.6, "lifetime_ps": 26, "percent_of_heat": 2.2}, {"branch": 3, "at": "q = (0, 0, 1/7)", "equivalent_wavevectors": 2, "frequency_cm-1": 33, "speed_km_per_s": 4.2, "lifetime_ps": 10, "percent_of_heat": 2.2}, {"branch": 3, "at": "q = (1/9, 0, 0)", "equivalent_wavevectors": 2, "frequency_cm-1": 32, "speed_km_per_s": 4.2, "lifetime_ps": 9.9, "percent_of_heat": 2.0}, {"branch": 1, "at": "q = (1/9, 0, 0)", "equivalent_wavevectors": 2, "frequency_cm-1": 13, "speed_km_per_s": 1.9, "lifetime_ps": 47, "percent_of_heat": 2.0}, {"branch": 3, "at": "q = (1/9, −1/7, 0)", "equivalent_wavevectors": 2, "frequency_cm-1": 38, "speed_km_per_s": 4.3, "lifetime_ps": 8.3, "percent_of_heat": 1.9}, {"branch": 1, "at": "q = (0, 0, 1/7)", "equivalent_wavevectors": 2, "frequency_cm-1": 17, "speed_km_per_s": 2.2, "lifetime_ps": 32, "percent_of_heat": 1.8}], "heat_capacity_weighted_anharmonic_linewidth_percent_of_frequency": 5.9, "cubic_forces_at_classical_thermal_displacements_percent_of_harmonic": 22, "four_phonon_percent_of_heat_carrying_phonons_scattering": 13, "tunnelling_percent_of_conductivity": 25}, "ground_state": {"method": "r²SCAN+U", "program": "dft", "energy_above_hull_meV_per_atom": 0, "magnetic_order": "antiferromagnetic"}, "notes_on_the_results": {"notes": ["The direction of the lowest principal value lies 43° from c.", "The conductivity would be 12% higher without four-phonon scattering, and unchanged in the relaxation-time approximation.", "Our own correction for the longest sound waves, which phono3py's mesh samples poorly, gives 12% of the conductivity.", "Tunnelling isn't calculated again for the mean values without four-phonon scattering, with one isotope of each element and in grains, but is held at 0.41 W/(m K).", "By the fitted force constants, the lowest optical mode at Γ is 61 cm⁻¹, with 75% of its kinetic energy on Bi and 11% on Mn; and the lowest mode of the waves that double the cell, at q = (0, 1/2, 1/2), is 33 cm⁻¹, with 63% of its kinetic energy on Bi, 13% on O, 12% on Mn and 11% on As. Under 40 cm⁻¹ the fit can be off by tens of cm⁻¹, and can hide a weak instability.", "At 600 K its phonons are strongly damped. Heat then also shifts their frequencies, which is left out, and can change the value by a third or more.", "A separate calculation of its harmonic spectrum, by frozen waves, found no imaginary mode at its own wavevectors.", "The remaining notes are on the crystal's structure and ground state.", "The ground state's band edges weren't searched for again with spin–orbit coupling, so its gap with that may be too wide."]}, "run_times": {"this_property": ["Drawing of randomly displaced supercells: 3 s on 4 vCPUs (AMD EPYC).", "r²SCAN+U single point, 34 runs (spin-polarised): from 21 s (96 atoms, 4 k-points) to 3.8 min (160 atoms, 4 k-points) on 16 vCPUs, summing to 35 min.", "r²SCAN+U single point, 36 runs (spin-polarised): from 56 s (96 atoms, 2 k-points) to 8.9 min (160 atoms, 2 k-points) on 4 vCPUs, summing to 86 min.", "r²SCAN+U single point, 4 runs (spin-polarised): from 4 s (128 atoms, 2 k-points) to 5 s (160 atoms, 4 k-points) on one H100 GPU, summing to 16 s.", "PBEsol+U single point, 2 runs (32 atoms, spin-polarised): 48 s (24 k-points) and 85 s (100 k-points) on 4 vCPUs (Intel Xeon).", "PBEsol+U relaxation (32 atoms, 24 k-points, spin-polarised, 7 steps): 42 s on 4 vCPUs (AMD EPYC).", "PBEsol+U single point with band energies, 3 runs (32 atoms, 100 k-points, spin-polarised): from 30 s (bands at 46 k-points) to 1.9 min (bands at 60 k-points) on 16 vCPUs, summing to 3.1 min.", "PBEsol+U single point with band energies (32 atoms, 100 k-points, bands at 15 k-points, spin-polarised): 4 s on one H100 GPU.", "PBEsol+U DFPT permittivity and Born charges with their ground state (32 atoms, 48 k-points, 144-point k-mesh for the field's response in a reduced basis, spin-polarised): 6.1 min on one H100 GPU.", "phono3py and FourPhonon, phonon Boltzmann transport with three-phonon scattering and randomly sampled four-phonon processes, after a fit of force constants to given forces (16 atoms, 441 three-phonon q-points): 10 min on 16 vCPUs (AMD EPYC).", "Together these used 19 vCPU-hours and 6.5 min of an H100."]}}